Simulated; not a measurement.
{"property": "how strain changes a point defect's energies", "host": "fcc Au", "formula": "Au", "defect": "Rh on a site of Au", "symbol": "Rh_Au", "method": "Plane-wave PAW DFT, in a supercell of 108 sites with 6×6×6 k-points, Methfessel–Paxton smearing of 0.2 eV and the defect's own symmetry, at 0 K and without vibrations, dispersion or spin–orbit coupling. It started on that site and was rattled and relaxed, and no other site was searched. PBEsol relaxed the atoms to 0.005 eV/Å without strain, and to 0.01 at each strain of the series. r²SCAN and RPBE each moved the atoms again, without strain. Each method has its own lattice and elastic constants, and its cutoff's middle is 390 eV in PBEsol, 450 eV in r²SCAN and 390 eV in RPBE. Each relaxed cell was searched for lower electronic states of that symmetry. A strained one starts from the unstrained structure and magnetic order, so another form may come lower under strain. Dipoles come from the stress less the perfect supercell's, averaged over the defect's own symmetry.", "known_error": "On about 4×4×4 k-points the main method (PBEsol, or RPBE in Fe, Co and Ni) missed 63 measured volumes of solutes and vacancies in elemental metals by just over 25% of their mean size on average, with every clear sign right, which narrowly fails a mark that was set beforehand. It was worst in iron and for both vacancies that were checked, whose contractions came out about twice the measured ones. No compound was checked. The series' departures from straight lines depend on the k-mesh, and are unsure.", "definitions": "Strain and stress are positive in tension. The conventional cell's a lies along x and its b in the plane of x and y, and tensors are listed as xx, yy, zz, yz, xz and xy. The elastic dipole is minus the formation energy's slope in the strain, with the atoms' chemical potentials fixed. The relaxation volume is that energy's slope in the pressure, where 1 Å³ is 6.24 meV/GPa. It's the crystal's change of volume at a fixed number of sites. An atom's listed neighbours are only its nearest, and may leave out bonds that are over about a tenth longer. Under biaxial strain the crystal is a film on the named plane with a free face, and under uniaxial stress a bar along the named direction with free sides, both by linear elasticity.", "notes": [], "host_crystal": {"space_group": "Fm-3m", "a_b_c_Å": {"PBEsol": [4.083, 4.083, 4.083], "r²SCAN": [4.124, 4.124, 4.124], "RPBE": [4.198, 4.198, 4.198]}, "volume_per_atom_Å3": {"PBEsol": 17.01, "r²SCAN": 17.54, "RPBE": 18.5}, "bulk_modulus_GPa": {"PBEsol": 175, "r²SCAN": 154, "RPBE": 121}, "elastic_constants_in_PBEsol_GPa": {"C11": 193, "C12": 166, "C44": 34}}, "structure_in_PBEsol": {"point_group_within_0.04_Å": "m-3m", "in_words": "One Rh has 12 Au at 2.85 Å, and lies on a site of Au, which in the perfect crystal has 12 neighbours at a mean 2.89 Å.", "nearest_atoms_Å": ["Rh 0.00 0.00 0.00", "Au 2.02 2.02 0.00", "Au 2.02 0.00 2.02", "Au 2.02 0.00 -2.02", "Au -2.02 2.02 0.00", "Au -2.02 -2.02 0.00", "Au 0.00 -2.02 -2.02", "Au -2.02 0.00 2.02", "Au 0.00 2.02 2.02", "Au 0.00 -2.02 2.02", "Au 2.02 -2.02 0.00", "Au -2.02 0.00 -2.02", "Au 0.00 2.02 -2.02"]}, "Bader_charges_and_volumes_in_PBEsol": "Rh +0.13 e and 15.2 Å³", "elastic_dipole_eV": {"PBEsol": [-3.9, -3.9, -3.9, 0.0, 0.0, 0.0], "r²SCAN": [-3.7, -3.7, -3.7, 0.0, 0.0, 0.0], "RPBE": [-3.3, -3.3, -3.3, 0.0, 0.0, 0.0]}, "relaxation_volume_Å3": {"PBEsol": -3.6, "r²SCAN": -3.8, "RPBE": -4.4}, "slopes_of_the_formation_energy": {"meV_per_%_of_biaxial_strain": {"(1 1 1)": {"PBEsol": 25, "r²SCAN": 20, "RPBE": 19}}, "meV_per_%_of_strain_under_uniaxial_stress": {"[1 0 0]": {"PBEsol": 3, "r²SCAN": 2, "RPBE": 3}}}, "agreement_of_the_methods": "Each of the defect's volumes and slopes has 3 methods. Of the 2 that aren't close to zero, they agree on every sign, and their range is a median 20% of the largest size.", "series_in_PBEsol": {"hydrostatic_pressure": {"volume_change_%": [-1.5, 0.0, 1.5], "pressure_GPa": [2.75, 0.0, -2.5], "defect": {"change_in_formation_energy_meV": [-61, 0, 57], "mean_distance_from_Rh_to_its_12_nearest_Au_Å": [2.838, 2.851, 2.865]}}, "biaxial_strain_on_(1 1 1)": {"strain_%": [-2.0, -1.0, 0.0, 1.0, 2.0], "stress_GPa": [-4.1, -1.83, 0.0, 1.45, 2.59], "volume_change_per_unit_strain": 0.62, "defect": {"change_in_formation_energy_meV": [-54, -28, 0, 24, 56], "mean_distance_from_Rh_to_its_12_nearest_Au_Å": [2.841, 2.846, 2.851, 2.857, 2.862]}}, "uniaxial_stress_along_[1 0 0]": {"strain_%": [-1.0, 0.0, 1.0], "stress_GPa": [-0.35, 0.0, 0.42], "volume_change_per_unit_strain": 0.07, "defect": {"change_in_formation_energy_meV": [-1, 0, 2], "mean_distance_from_Rh_to_its_12_nearest_Au_Å": [2.851, 2.851, 2.852]}}}, "run_times": ["PBEsol relaxation, in the DFT code (108 atoms): 177 s on 32 vCPUs (Intel Xeon).", "PBEsol relaxation and search for lower states of the perfect supercell, in the DFT code (108 atoms): 96 s on 32 vCPUs (Intel Xeon).", "PBEsol relaxation and search for lower states, in the DFT code (108 atoms): 353 s on 32 vCPUs (AMD EPYC).", "PBEsol relaxations and searches for lower states under strain of the perfect supercell, in the DFT code, 3 runs (108 atoms): 174 to 736 s each on 32 vCPUs (AMD EPYC).", "PBEsol relaxations and searches for lower states under strain, in the DFT code, 3 runs (108 atoms): 701 to 1,169 s each on 32 vCPUs (AMD EPYC, Intel Xeon).", "r²SCAN relaxation and search for lower states of the perfect supercell, in the DFT code (108 atoms): 199 s on 32 vCPUs (AMD EPYC).", "r²SCAN relaxation and search for lower states, in the DFT code (108 atoms): 275 s on 32 vCPUs (Intel Xeon).", "RPBE relaxation and search for lower states of the perfect supercell, in the DFT code (108 atoms): 80 s on 32 vCPUs (AMD EPYC).", "RPBE relaxation and search for lower states, in the DFT code (108 atoms): 106 s on 32 vCPUs (Intel Xeon)."]}